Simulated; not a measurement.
{"formula": "Cs2KLaBr6", "space_group": "P2_1/c", "property": "effective masses", "method": {"name": "r²SCAN+rVV10 without spin–orbit coupling or phonons, as the bare bands' conductivity masses, averaged over each edge's carriers at 300 K", "program": "The DFT code and BoltzTraP2 26.3.1"}, "notes": ["A carrier's mass is the harmonic mean over directions.", "The distance to the next band is the least at one k-point, among the states within 0.1 eV of the edge.", "A density-of-states mass gives the effective density of states at 300 K, and can lie under the conductivity mass where a band isn't parabolic.", "Values are capped at 50 mₑ. A heavier mass is only rough, and the interpolation's noise can make it far too light.", "Coordinates of k are in the reciprocal axes of the conventional cell.", "The remaining notes are on the crystal's structure and ground state.", "The gap of a halide in r²SCAN+rVV10 is typically 25 to 35% too narrow, by our tests."], "caution": "Some of these results are doubtful; see the notes after them.", "values": {"electron_mass_mₑ": "over 50", "electron_masses_by_direction_mₑ": {"at 2° from c": "over 50", "along b": "over 50", "at 2° from the normal to the bc plane": "over 50"}, "electron_density_of_states_mass_mₑ": 34, "effective_density_of_conduction_states_at_300_K_per_cm3": 4.9e+21, "conduction_bottom_at": "Γ", "distance_to_the_next_conduction_band_eV": 0.0, "hole_mass_mₑ": 19, "hole_masses_by_direction_mₑ": {"along b": 12, "at 12° from a": 21, "at 12° from the normal to the ab plane": 32}, "hole_density_of_states_mass_mₑ": 14, "effective_density_of_valence_states_at_300_K_per_cm3": 1.3e+21, "valence_top_at": "near k = (0, 0.38, 0)", "distance_to_the_next_valence_band_eV": 0.0}, "structure": {"cell": {"a": 7.954, "b": 8.659, "c": 14.183, "beta": 123.42}, "sites": [["Cs", "4e", 0.2227, 0.0766, 0.7516], ["K", "2a", 0, 0, 0], ["La", "2d", 0.5, 0, 0.5], ["Br", "4e", 0.1531, 0.1803, 0.4589], ["Br", "4e", 0.2807, 0.7083, 0.4571], ["Br", "4e", 0.3433, 0.0177, 0.2592]], "relaxed_in": "r²SCAN+rVV10", "starting_structure": "a calculated one from the Alexandria database"}, "ground_state": {"method": "r²SCAN+rVV10", "program": "dft", "energy_above_hull_meV_per_atom": 27, "magnetic_order": "none"}, "notes_on_the_results": {"notes": ["The conduction band comes within 0.02 eV of its bottom at a point near k = (0, 0.38, 0) too.", "Electrons, whose edge lies at Γ: 950 mₑ at 2° from c, 1700 along b and 2300 at 2° from the normal to the bc plane, with a harmonic mean of 1400. Their band comes within 0.02 eV of that edge at a point near k = (0, 0.38, 0), where the gap counts as direct. Their density-of-states mass, with all bands and valleys, is 33.7 mₑ. At the edge's own wavevector, the next band lies 0.01 eV higher. Among the states within 0.1 eV of the edge, that vertical distance falls to zero.", "HSE06 puts a band edge in another valley, so the masses may differ from these.", "With spin–orbit coupling the conduction bottom is at the zone-boundary point k = (0.5, 0, 0), so the electrons' masses may differ from these.", "With spin–orbit coupling the valence top is at Γ, so the holes' masses may differ from these.", "A check of the slopes at some points suggests that the interpolation makes the electrons about 8% too heavy.", "A check of the slopes at some points suggests that the interpolation makes the holes about 11% too heavy."], "on_the_method": {"known_error": "We have no test on bands as narrow as its electrons' and holes', whose masses depend strongly on the functional, and whose real carriers often hop as small polarons."}}, "run_times": {"this_property": ["r²SCAN+rVV10 single point with band energies, 5 runs (20 atoms, 12 k-points): from 8 s (bands at 25 k-points) to 2.5 min (bands at 320 k-points) on 16 vCPUs, summing to 5.4 min.", "r²SCAN+rVV10 single point with band energies (20 atoms, 12 k-points, bands at 2 k-points): 22 s on 4 vCPUs (Intel Xeon).", "BoltzTraP2, band interpolation and Boltzmann transport (20 atoms, 34 bands, 203 irreducible k-points): 6 s on 4 vCPUs (Intel Xeon).", "Together these used 88 vCPU-minutes."]}}